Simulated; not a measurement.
{"formula": "HfTi7N8", "space_group": "Fm-3m", "property": "dilute substitutional solute", "of": {"solute": "Cu"}, "method": {"name": "r²SCAN supercell, relaxed in a fixed cell and corrected for its strain", "program": "dft", "known_error": "In pure non-magnetic metals, plain r²SCAN missed 22 measured heats of solution by 0.13 eV on average and up to 0.5, 32 changes of volume by 0.6 Å³ and up to 3.8, with transition metals' the worst, and 18 bindings with a vacancy by 0.07 eV and up to 0.2, and all three heats at saturation were 0.3 to 0.7 eV too high; no compound was checked."}, "notes": ["One atom of Cu took the place of one of Hf or Ti or N in a supercell of 96 atoms that repeats every 10.5 Å, and the atoms were relaxed in the fixed cell. Each of five unlike sites was calculated.", "No site between the atoms was calculated. Each relaxation kept its starting symmetry, so a lower form with less would have been missed. Zero-point motion and the entropy of vibrations are left out.", "An element's sites are numbered in the order in which the structure lists them.", "The values leave out spin–orbit coupling."], "values": {"replaces": "Hf", "heat_of_solution_from_its_element_eV": 2.05, "chemical_potential_of_the_replaced_atom_for_that_heat_from_its_element_eV": -2.08, "heat_of_solution_at_saturation_eV": 2.05, "change_of_volume_Å3_per_solute_atom": -3.9}, "structure": {"cell": {"a": 8.554}, "sites": [["Hf", "4a", 0, 0, 0], ["Ti", "4b", 0.5, 0.5, 0.5], ["Ti", "24d", 0, 0.25, 0.25], ["N", "8c", 0.25, 0.25, 0.25], ["N", "24e", 0.254, 0, 0]], "relaxed_in": "r²SCAN", "starting_structure": "an ordered model of a disordered alloy, made by putting other elements into a structure from the Materials Project or the Crystallography Open Database and relaxing it with the learned potential PET-OMat"}, "ground_state": {"method": "r²SCAN", "program": "dft", "energy_above_hull_meV_per_atom": 19, "magnetic_order": "none"}, "notes_on_the_results": {"notes": ["Its heat of solution on Hf is 2.05 eV, counted from fcc Cu (space group Fm-3m). That is for the growth of the host that favours the solute most, with a chemical potential, counted from the element at 0 K, of −2.08 eV for Hf, in equilibrium with solid TiN from the Materials Project and solid Hf₁₁N₁₂ from OQMD. It would be 2.16 eV on Ti2, 2.85 eV on N1, 2.88 eV on Ti1 and 3.65 eV on N2, in the growth that favours each. So those differences aren't site preferences. In a growth in which the host is poorest in Hf, the Cu prefers the site of Hf to that of Ti2 by 0.11 eV. In a growth in which the host is poorest in Ti, the Cu prefers the site of Hf to that of Ti2 by 0.11 eV. In a growth in which the host is poorest in N, the Cu prefers the site of N1 to that of Hf by 0.37 eV. None of the compounds of Cu that were calculated would form first in that growth, so the heat at saturation is the same. The higher that is, the less dissolves.", "Relaxing moves the nearest atoms: 6 N by 0.02 Å outwards on average. By the cell's stress and the host's bulk modulus, each atom of Cu would shrink the crystal by 3.9 Å³, or 40% of a mean atom's volume. The Cu has next to no moment."]}, "run_times": {"this_property": ["Choice of a supercell: 2 s on 16 vCPUs (Intel Xeon).", "r²SCAN single point, 3 runs (16 atoms, 1,080 k-points): 61 to 87 s each on 4 vCPUs (AMD EPYC), summing to 3.6 min.", "r²SCAN single point, 10 runs (96 atoms): from 80 s (3×3×3 k-mesh, spin-polarised) to 7.0 min (180 k-points) on 16 vCPUs (AMD EPYC), summing to 32 min.", "r²SCAN relaxation in a fixed cell, 10 runs (96 atoms, 3×3×3 k-mesh): from 58 s (4 steps) to 2.7 min (6 steps) on 16 vCPUs (AMD EPYC), summing to 16 min.", "Together these used 13 vCPU-hours.", "Its runs, timed or not, include those on the perfect crystal, but not any shared ones behind its elements' energies and its competing phases."]}}